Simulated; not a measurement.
{"material": "amorphous Si₃N₄", "defect": "interstitial Mg", "method": "These results are calculated by density functional theory, in the hybrid HSE06 unless a key names another functional. The film is modelled by 6 periodic cells, with no surface, which were chosen from 32 for a low energy, a wide gap and few dangling bonds. First learned NEP potentials quenched them from the melt at about 20 K/ps and a chosen density, with springs against gas molecules, and the learned PET-MAD-S 1.6 annealed those. r²SCAN then aged each by keeping whichever of over 100 local disturbances lowered it, and r²SCAN+rVV10 relaxed it to zero stress. Plain r²SCAN then relaxed its atoms once more. Each site is a random hollow of a cell. The film only relaxes about the defect, and isn't melted or annealed with it, so an impurity that was there during growth may be bonded otherwise. The search can move the defect by a bond or more, and to another place at each charge. Our plane-wave PAW DFT code relaxed each charge at fixed volume and spin, first in r²SCAN (500 eV) from distorted starts and from the neighbouring charges' structures, and then in HSE06 (450 eV) from the best of those, at Γ. Spin–orbit coupling and zero-point motion are left out. Charged cells have Kumagai and Oba's correction, and vertical levels that of Gake et al., both in our own code, with the film's dielectric constants from perturbation theory in r²SCAN, at Γ in one to three of its cells. A carrier that is trapped away from the defect gets a point charge of its own, even in a neutral cell. With a distant carrier the correction is rough, and can be off by more than the error stated below.", "known_error": "In our tests, mostly on vacancies, H and main-group guests in oxides and nitrides, a site's thermodynamic level in HSE06 moved by 0.05 eV in VASP at the same structures (root mean square), by 0.2 in a cell four times as large, and by 0.2 with 60% more starts, which moved a mean of six sites by 0.1. Most hardly moved, and a few by 1 eV or more. Those starts moved HSE06's vertical levels by 0.4 eV, and formation energies in both HSE06 and r²SCAN by 0.2, apart from two sites in Si₃N₄. Where we compared them, HSE06's gaps of such cells lay from about 1.5 eV under measured ones (SiO₂ and AlN) to about 1 over (Nb₂O₅), so whether a level near an edge is in a real film's gap isn't settled.", "check_against_measurements": "We found no measured level of an identified defect in an amorphous nitride. In HSE06, eleven vertical levels in amorphous oxides were 0.9 eV from measured absorption, photoemission and detrapping energies (root mean square), which misses our bar of 0.6, though an absorption also has the attraction that these leave out. The error in a change was 1.2 eV, against 2.1 for predicting none. HSE06's thermodynamic levels in two silicate glasses failed against redox potentials in melts: under 80% of pairs were in order, and changes were worse than predicting none. A melt compensates each charge and these cells don't, and the errors follow the defect's charge, by about 1 eV for each unit.", "definitions": "A level is the Fermi level at which two relaxed charges are equal in energy, whatever barrier lies between them. A vertical level keeps the atoms of its first charge, and has no attraction between electron and hole. Each method's edges are its own highest filled and lowest empty levels of the same cell with nothing added. They can be tail states, and they and the film's own traps can lie on the miscoordinated atoms that a fast quench leaves. U is the level at which a charge gains an electron less that at which it loses one. It is given only at sites where every carrier is on or beside the defect, and the spin on the Mg changes in both steps with no bond between anions made or broken, so its mean needn't be the difference of the mean levels. A carrier counts as spread if under about half of it lies in a sphere of 15 atoms' volume. So small a cell can't hold a shallow, hydrogen-like state. A state with no unpaired electron is spin-restricted. Each method has its own state of each charge, which is the lowest that it found, except that one with a spread carrier has to be 0.7 eV lower to count, and one with a carrier trapped elsewhere 0.5 eV. Charges that weren't tried can be lower, as the film itself can trap further carriers. A bond is any contact within 0.45 Å of the covalent radii's sum that no third atom bridges at over 80°. But two cations, or two anions, that have two N or O neighbours in common count as bonded only if they share a filled orbital near the gap. Formation energies have the Fermi level at the method's own valence edge, and exchange atoms with hcp Mg. They leave out what the glass itself gained, where undoing the defect shows a gain. If the Mg held all the change, its formal valence would be the charge. An atom's spin or share is that in its Voronoi cell. Where a state lists contacts between the film's cations, two that have an N or O neighbour in common appear only if they share a filled orbital near the gap. A real bond can be missing from that list.", "charges_tried": ["+2", "+1", "0"], "site": "3 of 6", "place_angstrom": [8.88, 9.75, 10.31], "the_host_cells_atoms_by_number_of_bonds_in_r2scan": {"N": {"2": 2, "3": 58, "4": 4}, "Si": {"4": 46, "5": 2}}, "structure_before_relaxing_made_from_the_r2scan_host": {"lattice_angstrom": [[10.363, -0.041, -0.136], [-0.044, 10.863, -0.003], [-0.137, -0.004, 10.615]], "positions_angstrom": {"N1": [3.04, 2.51, 8.43], "N2": [-0.09, 9.05, 1.24], "N3": [1.96, 9.87, 6.26], "N4": [-0.07, 11.38, 4.75], "N5": [0.28, 3.41, 8.57], "N6": [6.81, 1.57, 6.49], "N7": [0.49, 6.35, 8.91], "N8": [5.92, 7.85, 3.99], "N9": [4.31, 0.57, 6.84], "N10": [3.05, 3.86, 4.14], "N11": [4.93, 1.54, 4.39], "N12": [10.06, 4.34, 0.41], "N13": [9.51, 6.53, 1.94], "N14": [2.11, 1.58, 4.83], "N15": [7.26, 5.48, 0.38], "N16": [8.99, 7.84, 4.51], "N17": [4.69, 0.67, 9.92], "N18": [4.78, 9.0, 10.05], "N19": [0.64, 0.8, 7.42], "N20": [9.69, 5.72, 6.24], "N21": [2.15, 7.24, 5.91], "N22": [6.83, 2.34, 9.8], "N23": [4.6, 6.34, 0.4], "N24": [0.63, 3.12, 2.92], "N25": [9.13, 1.8, 0.97], "N26": [2.05, 4.66, 6.71], "N27": [8.69, 7.51, 9.84], "N28": [7.23, 5.23, 6.66], "N29": [8.1, 3.93, 2.38], "N30": [4.66, 8.51, 6.81], "N31": [4.69, 3.41, 6.43], "N32": [3.4, 6.92, 8.5], "N33": [0.88, 5.75, 4.14], "N34": [4.54, 5.79, 5.53], "N35": [4.69, 3.61, 0.44], "N36": [1.81, 2.39, 0.62], "N37": [10.05, 8.76, 7.19], "N38": [7.55, 8.2, 1.79], "N39": [2.55, 10.18, 0.77], "N40": [6.65, 3.65, 4.76], "N41": [8.69, -0.62, 2.88], "N42": [6.31, 1.79, 1.8], "N43": [3.6, 1.41, 2.37], "N44": [8.1, 1.71, 3.92], "N45": [7.56, 7.81, 6.54], "N46": [8.73, 0.95, 8.56], "N47": [0.87, 8.62, 3.64], "N48": [9.04, 2.95, 6.47], "N49": [3.75, 7.38, 2.89], "N50": [0.96, 0.48, 2.42], "N51": [7.62, 5.99, 4.08], "N52": [3.59, 9.48, 4.52], "N53": [2.67, 10.45, 8.66], "N54": [5.63, 10.14, 2.57], "N55": [8.56, 5.0, 8.76], "N56": [6.17, 7.05, 8.76], "N57": [2.23, 7.42, 0.35], "N58": [7.39, 10.55, 0.2], "N59": [5.56, 5.2, 2.7], "N60": [2.22, 4.71, 9.71], "N61": [8.18, 10.38, 5.86], "N62": [0.71, 9.08, 9.41], "N63": [2.53, 4.99, 1.76], "N64": [6.62, 9.94, 8.14], "Si65": [9.86, 1.98, 7.73], "Si66": [3.51, 10.14, 10.1], "Si67": [7.54, 6.21, 9.46], "Si68": [3.42, 2.16, 3.93], "Si69": [7.61, 0.29, 7.33], "Si70": [-0.07, 7.1, 3.56], "Si71": [3.61, 1.02, 8.36], "Si72": [1.25, 0.56, 5.87], "Si73": [4.93, 6.43, 3.76], "Si74": [6.28, 8.32, 7.52], "Si75": [5.98, 10.22, 9.72], "Si76": [1.0, 5.84, 5.91], "Si77": [5.22, 0.94, 2.8], "Si78": [3.81, 9.92, 6.21], "Si79": [7.52, 7.58, 3.44], "Si80": [2.05, 8.69, 4.9], "Si81": [8.7, 0.21, 4.36], "Si82": [7.75, 2.52, 5.39], "Si83": [1.98, 3.71, 8.28], "Si84": [2.07, 6.41, 9.5], "Si85": [8.74, 4.54, 7.14], "Si86": [10.15, 4.77, 9.37], "Si87": [2.92, 3.82, 0.46], "Si88": [9.01, 7.86, 0.9], "Si89": [2.27, 0.89, 1.43], "Si90": [0.0, 9.91, 2.71], "Si91": [6.99, 4.6, 3.44], "Si92": [5.61, 5.08, 0.93], "Si93": [0.8, 1.6, 3.7], "Si94": [5.21, 1.77, 6.05], "Si95": [1.71, 4.5, 3.22], "Si96": [7.26, 9.9, 1.81], "Si97": [1.07, 9.98, 7.97], "Si98": [3.63, 7.11, 6.8], "Si99": [0.2, 2.86, 1.2], "Si100": [5.88, 4.57, 6.0], "Si101": [3.42, 4.32, 5.73], "Si102": [7.94, 2.22, 2.23], "Si103": [5.66, 2.2, 0.15], "Si104": [3.22, 6.58, 1.46], "Si105": [8.75, 5.05, 1.27], "Si106": [8.83, 8.81, 6.04], "Si107": [4.71, 7.31, 9.63], "Si108": [1.38, 8.93, 0.37], "Si109": [10.0, 7.84, 8.69], "Si110": [8.15, 6.4, 5.68], "Si111": [8.03, 1.26, 10.16], "Si112": [4.7, 8.87, 3.36], "Mg113": [8.88, 9.75, 10.31]}}, "gap_in_hse06_ev": 4.19, "gap_in_r2scan_ev": 3.3, "levels": [{"charges": "+2/+1", "above_valence_edge_in_hse06_ev": 2.66, "below_conduction_edge_in_hse06_ev": 1.53, "above_valence_edge_in_r2scan_ev": 1.98, "notes_on_hse06": ["Here a carrier lies mainly on the film's atoms beyond the defect's first neighbours at charge +1, in a trap that the film has anyway or that the defect made."]}, {"charges": "+1/0", "above_valence_edge_in_hse06_ev": 2.57, "below_conduction_edge_in_hse06_ev": 1.62, "above_valence_edge_in_r2scan_ev": 1.93, "notes_on_hse06": ["Here a carrier lies mainly on the film's atoms beyond the defect's first neighbours at charge +1 and 0, in a trap that the film has anyway or that the defect made."]}, {"charges": "+2/0", "above_valence_edge_in_hse06_ev": 2.61, "below_conduction_edge_in_hse06_ev": 1.57, "above_valence_edge_in_r2scan_ev": 1.96, "notes_on_hse06": ["Here a carrier lies mainly on the film's atoms beyond the defect's first neighbours at charge 0, in a trap that the film has anyway or that the defect made."]}], "states_in_hse06": [{"charge": "+2", "unpaired_electrons": 0, "lowest_of_the_charges_tried_at_fermi_levels": "below 2.61 eV", "formation_energy_in_r2scan_ev": -2.67, "correction_included_in_hse06_ev": 1.17, "bonds_of_the_added_Mg": "N at 2.12, N at 2.14, N at 2.20, N at 2.31, N at 2.39 Å", "unpaired_electrons_tried_in_either_method": [0], "starts": {"HSE06": 1, "r²SCAN": 8}, "largest_force_ev_per_angstrom": 0.01, "relaxed_positions_of_atoms_that_moved_over_0.15_angstrom": {"Si111": [7.97, 1.43, 10.18], "Mg113": [9.0, 9.88, 9.71]}}, {"charge": "+1", "unpaired_electrons": 1, "carriers": "some trapped elsewhere in the film", "formation_energy_in_r2scan_ev": -0.69, "correction_included_in_hse06_ev": 0.57, "bonds_of_the_added_Mg": "N at 2.12, N at 2.16, N at 2.20, N at 2.30, N at 2.38 Å", "atoms_with_most_spin": [{"atom": "Si98", "spin": 0.54, "from_the_added_atom_angstrom": 6.3, "bonds": "N at 1.74, N at 1.79, N at 1.79 Å"}, {"atom": "N34", "spin": 0.12, "from_the_added_atom_angstrom": 7.5, "bonds": "Si at 1.73, Si at 1.75, Si at 1.79 Å"}], "other_minima": [{"uncorrected_energy_over_this_in_hse06_ev": 0.82, "unpaired_electrons": 1, "carriers": "on or beside the defect"}], "unpaired_electrons_tried_in_either_method": [1], "starts": {"HSE06": 3, "r²SCAN": 15}, "largest_force_ev_per_angstrom": 0.013, "relaxed_positions_of_atoms_that_moved_over_0.15_angstrom": {"N32": [3.24, 7.24, 8.72], "N34": [4.69, 5.64, 5.24], "N57": [2.11, 7.41, 0.5], "Si98": [3.55, 7.1, 7.02], "Si111": [7.98, 1.43, 10.18], "Mg113": [9.0, 9.88, 9.71]}}, {"charge": "0", "unpaired_electrons": 0, "carriers": "some trapped elsewhere in the film", "lowest_of_the_charges_tried_at_fermi_levels": "above 2.61 eV", "formation_energy_in_r2scan_ev": 1.24, "bonds_of_the_added_Mg": "N at 2.03, N at 2.11, N at 2.28, N at 2.30 Å", "shortest_new_or_shortened_unbridged_contacts_between_the_films_cations": ["Si65–Si111 at 2.31 Å"], "trapped_pairs": [{"what": "a pair of electrons", "mainly_on": [{"atom": "Si111", "share": 0.28, "from_the_added_atom_angstrom": 2.8, "bonds": "N at 1.63, N at 1.89, N at 1.93, Si at 2.31 Å"}, {"atom": "N46", "share": 0.15, "from_the_added_atom_angstrom": 2.1, "bonds": "Si at 1.72, Si at 1.86, Si at 1.89, Mg at 2.11 Å"}, {"atom": "Si65", "share": 0.14, "from_the_added_atom_angstrom": 3.4, "bonds": "N at 1.81, N at 1.81, N at 1.83, N at 1.86, Si at 2.31 Å"}]}], "other_minima": [{"uncorrected_energy_over_this_in_hse06_ev": 0.31, "unpaired_electrons": 2}], "unpaired_electrons_tried_in_either_method": [0, 2], "starts": {"HSE06": 2, "r²SCAN": 21}, "largest_force_ev_per_angstrom": 0.022, "relaxed_positions_of_atoms_that_moved_over_0.15_angstrom": {"N5": [0.33, 3.67, 8.34], "N22": [6.75, 2.59, 9.74], "N26": [2.17, 4.75, 6.68], "N46": [8.63, 0.74, 8.51], "N58": [7.33, 10.25, 0.26], "N62": [0.51, 9.29, 9.5], "Si65": [9.79, 2.07, 7.91], "Si111": [8.32, 2.17, 9.69], "Mg113": [9.09, 10.44, 10.19]}}]}